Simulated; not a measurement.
{"formula": "RbCu2BrCl2", "space_group": "P2_1/m", "property": "electric field gradients and quadrupole couplings", "method": {"name": "r²SCAN+rVV10", "program": "dft", "known_error": "In our tests on 74 crystals, 83 quadrupole couplings of various elements lay typically 10% from the measured ones, and within 25% four times in five, though small ones can be far off."}, "notes": ["The gradients are for atoms at rest. Vzz is the tensor's principal value of largest size. A coupling is the size of eQVzz/h, for the isotope's tabulated quadrupole moment Q (Stone, IAEA, INDC(NDS)-0833, 2021). A site's number counts its element's sites in the structure's order.", "The remaining notes are on the crystal's structure and ground state.", "r²SCAN binds monovalent Cu in halides too weakly against divalent Cu and the metal, by 0.3 to 0.5 eV for each Cu atom in our tests against measurement. So it makes the real CuCl, CuBr and CuI unstable, and halides with less Cu too stable.", "r²SCAN+rVV10 puts Cu's and Ag's filled d levels too high, so such a compound's gap is typically 1 to 2 eV too narrow, and can close."], "caution": "Some of these results are doubtful; see the notes after them.", "values": {"sites": {"Rb": {"Vzz_1e21_V_per_m2": 2.28, "asymmetry": 0.29, "isotope": "87Rb", "quadrupole_coupling_size_MHz": 7.35, "highest_NQR_line_MHz": 3.72}, "Cu": {"Vzz_1e21_V_per_m2": -3.03, "asymmetry": 0.85, "Vzz_axis": "at 28° to its shortest bond (to Cl)", "isotope": "63Cu", "quadrupole_coupling_size_MHz": 16.1, "highest_NQR_line_MHz": 8.98}, "Br": {"Vzz_1e21_V_per_m2": 17.4, "asymmetry": 0.37, "isotope": "79Br", "quadrupole_coupling_size_MHz": 130, "highest_NQR_line_MHz": 66.5}, "Cl1": {"Vzz_1e21_V_per_m2": 8.41, "asymmetry": 0.71, "isotope": "35Cl", "quadrupole_coupling_size_MHz": 16.6, "highest_NQR_line_MHz": 8.98}, "Cl2": {"Vzz_1e21_V_per_m2": 8.49, "asymmetry": 0.89, "isotope": "35Cl", "quadrupole_coupling_size_MHz": 16.8, "highest_NQR_line_MHz": 9.43}}}, "structure": {"cell": {"a": 7.499, "b": 5.275, "c": 7.751, "beta": 109.52}, "sites": [["Rb", "2e", 0.1629, 0.25, 0.3292], ["Cu", "4f", 0.3859, 0.4978, 0.8353], ["Br", "2e", 0.689, 0.25, 0.9145], ["Cl", "2e", 0.112, 0.25, 0.7417], ["Cl", "2e", 0.6202, 0.25, 0.4096]], "relaxed_in": "r²SCAN+rVV10", "starting_structure": "a calculated one, made by putting other elements into a structure from the Materials Project or the Crystallography Open Database and relaxing it with the learned potential PET-OMat"}, "ground_state": {"method": "r²SCAN+rVV10", "program": "dft", "energy_above_hull_meV_per_atom": 19, "magnetic_order": "none"}, "notes_on_the_results": {"notes": ["By Löwdin's projections, Cu's d orbitals hold 9.89 electrons, and dxy + dx²−y² − (dxz + dyz)/2 − dz² is −0.01, with z along the axis of Vzz. These counts move charge from anions to cations, so they compare only between sites with like neighbours, and to about 0.03 electron. A positive imbalance makes Vzz more positive, but uneven p orbitals, which aren't counted, often outweigh it.", "Where the asymmetry is near 1, Vzz's sign and axis say little."]}, "run_times": {"this_property": ["r²SCAN+rVV10 single point with electric field gradients (12 atoms, 144 k-points): 13 s on 16 vCPUs (Intel Xeon).", "r²SCAN+rVV10 single point (12 atoms, 144 k-points): 16 s on 16 vCPUs (Intel Xeon).", "Together these used 7.7 vCPU-minutes."]}}